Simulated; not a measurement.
{"formula": "Cs3Fe2S4", "space_group": "Pnma", "property": "electronic permittivity and Born charges", "method": {"name": "HSE06 perturbation theory, with the ions held, on the structure from r²SCAN+rVV10, in its magnetic order", "program": "dft", "known_error": "In our tests of HSE06 on 15 magnetic insulators, beside four in which it gave no value or didn't finish, the electronic permittivity was typically 6% from the measured one, and no crystal's mean error was much over 10%, except in two compounds of Eu, whose values were 20 and 51% too high."}, "notes": ["The indices and the reflectance, at normal incidence, hold well below the gap and above the vibrations, and the polarisability is by Clausius and Mossotti's relation. A single permittivity is a mean over directions, and the single index and the reflectance follow from the mean electronic permittivity. The principal indices are listed lowest first, and the birefringence is their spread.", "Tensors have x along a and y in the plane of a and b, and a Born tensor is that of the atom at its site's listed position, with a row for each direction of the field. An element's sites are numbered in the structure's order.", "The structure's stability wasn't tested in HSE06.", "The remaining notes are on the crystal's structure and ground state.", "Without a U, the gap in r²SCAN+rVV10 of a compound with moments on an open d shell can be several times too narrow.", "r²SCAN+rVV10 can choose the wrong magnetic order, or give one to a crystal that really has none."], "caution": "Some of these results are doubtful; see the notes after them.", "values": {"electronic_permittivity": 4.83, "refractive_index": 2.2, "principal_refractive_indices": [1.942, 1.979, 2.607], "birefringence": 0.665, "reflectance_below_the_gap": 0.14, "electronic_polarisability_Å3_per_formula_unit": 35.6, "electronic_permittivity_tensor": [[3.77, 0, 0], [0, 6.8, 0], [0, 0, 3.92]], "born_charges_e": [{"site": "Cs1", "mean": 1.41, "tensor": [[1.84, 0, -0.06], [0, 1.33, 0], [-0.03, 0, 1.07]]}, {"site": "Cs2", "mean": 1.4, "tensor": [[1.19, 0.05, 0.22], [0.05, 1.23, 0.01], [0.3, 0.05, 1.77]]}, {"site": "Fe", "mean": 1.25, "tensor": [[1.29, 0.05, 0.04], [-0.17, 1.35, 0.08], [0.01, 0.08, 1.1]]}, {"site": "S1", "mean": -1.16, "tensor": [[-1.13, 0, 0.21], [0, -0.02, 0], [0.24, 0, -2.31]]}, {"site": "S2", "mean": -1.19, "tensor": [[-1.27, 0, -0.37], [0, -0.1, 0], [-0.41, 0, -2.19]]}, {"site": "S3", "mean": -2.18, "tensor": [[-2.2, 0.02, -0.34], [0.03, -3.18, 0.18], [-0.3, 0.05, -1.15]]}]}, "structure": {"cell": {"a": 7.499, "b": 10.987, "c": 12.93}, "sites": [["Cs", "4c", 0.0113, 0.25, 0.0561], ["Cs", "8d", 0.1045, 0.0294, 0.7868], ["Fe", "8d", 0.0097, 0.6285, 0.5074], ["S", "4c", 0.0431, 0.25, 0.3498], ["S", "4c", 0.3981, 0.25, 0.8719], ["S", "8d", 0.2299, 0.0133, 0.5363]], "relaxed_in": "r²SCAN+rVV10", "starting_structure": "a calculated one from the Materials Project"}, "ground_state": {"method": "r²SCAN+rVV10", "program": "dft", "energy_above_hull_meV_per_atom": 0, "magnetic_order": "antiferromagnetic"}, "notes_on_the_results": {"notes": ["Where the gap without exact exchange is narrow or closed, as it is here, HSE06's electronic permittivity can be far off."]}, "run_times": {"this_property": ["HSE06 single point (36 atoms, 8 k-points, spin-polarised): 3.0 min on 16 vCPUs (Intel Xeon).", "HSE06 DFPT permittivity and Born charges with their ground state (36 atoms, 8 k-points, further k-points of its own for the field's response, spin-polarised): 65 min on 32 vCPUs (Intel Xeon).", "Together these used 35 vCPU-hours."]}}